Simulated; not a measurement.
{"formula": "KZnB3O6", "space_group": "P-1", "property": "orbital make-up of the electronic states", "method": {"name": "r²SCAN, with Löwdin's projections of the states", "program": "our DFT code", "known_error": "In our tests on 61 crystals, our DFT code and VASP agreed within 0.05 eV on a centre and 1 point on a share nine times in ten, but another choice of orbitals often changes a share by 10 to 60% of itself, and typically moves a centre by 0.1 eV, or by 0.3 for an early metal's d and 0.7 for a metal's p."}, "notes": ["Our DFT code projects the states on free atoms' orbitals, made orthogonal by Löwdin's method, and our own script averages over energy, so counts and shares are approximate.", "A shell's centre is the mean energy of the middle 80% of its filled states, over all its element's atoms, and its marks are the means around their 10% and 90% points. Its count includes its share of the bonds, so a formally empty shell has one too.", "What a shell has below the lowest energy that is counted, as in the 2s bands of N, O and F, is left out, so its count can be short.", "In our tests against measurement (in arXiv:1505.05245 and arXiv:2007.11150), r²SCAN put the d states of Zn and Cd 1.6 to 3.2 eV too high.", "Energies are from the valence-band top, and states are counted down to −12 eV, or −17 for K 3p and Zn 3d. A shell may have gaps between its marks, so its centre is a mean and needn't be a level. Weight in a distant band can pull a mark far out, and the centre too.", "The shares of the highest filled and the lowest empty state are means over any states that are degenerate with them. Those within 0.3 eV can differ, since a flatter band nearby can outweigh that state.", "The remaining notes are on the crystal's structure and ground state.", "The gap in r²SCAN is typically 20 to 30% too narrow, by our tests."], "caution": "Some of these results are doubtful; see the notes after them.", "structure": {"cell": {"a": 6.737, "b": 6.927, "c": 7.058, "alpha": 63.16, "beta": 72.05, "gamma": 68.97}, "sites": [["K", "2i", 0.2413, 0.2049, 0.4212], ["Zn", "2i", 0.1733, 0.8522, 0.1284], ["B", "2i", 0.2033, 0.3165, 0.8331], ["B", "2i", 0.2555, 0.6805, 0.5662], ["B", "2i", 0.4039, 0.5055, 0.9057], ["O", "2i", 0.1292, 0.1389, 0.8815], ["O", "2i", 0.1761, 0.4931, 0.6342], ["O", "2i", 0.2198, 0.8513, 0.3798], ["O", "2i", 0.3032, 0.3276, 0.9675], ["O", "2i", 0.3585, 0.5832, 0.0841], ["O", "2i", 0.3617, 0.6862, 0.7013]], "relaxed_in": "r²SCAN", "starting_structure": "a measured one from the Crystallography Open Database"}, "values": {"filled_shells": {"K 3p": {"electrons_per_atom": 6.0, "centre_eV": -11.05, "lower_mark_eV": -11.2, "upper_mark_eV": -11.0}, "Zn 3d": {"electrons_per_atom": 9.9, "centre_eV": -3.74, "lower_mark_eV": -5.1, "upper_mark_eV": -1.6}, "B 2p": {"electrons_per_atom": 1.1, "centre_eV": -4.88, "lower_mark_eV": -7.3, "upper_mark_eV": -2.1}, "O 2p": {"electrons_per_atom": 5.0, "centre_eV": -2.98, "lower_mark_eV": -7.1, "upper_mark_eV": -0.6}}, "shares_within_0.3_eV_of_the_valence_band_top_percent": {"O 2p": 86, "Zn 3d": 11, "B 2p": 1, "the rest": 2}, "shares_within_0.3_eV_of_the_conduction_band_bottom_percent": {"O 2p": 4, "B 2p": 1, "the rest": 94}, "shares_of_the_highest_filled_state_percent": {"O 2p": 89, "Zn 3d": 9, "the rest": 1}, "shares_of_the_lowest_empty_state_percent": {"O 2p": 3, "the rest": 97}}, "ground_state": {"method": "r²SCAN", "program": "our DFT code", "energy_above_hull_meV_per_atom": 6, "magnetic_order": "none"}, "notes_on_the_results": {"notes": ["The highest energy at which K 3p holds most of the states is −10.96 eV, and the next band begins 2.65 eV above that.", "The rest of the states lies in shells that aren't named, such as most elements' outer s, or in no orbital, as between the atoms. At the conduction-band bottom it is so large that the named shells are a poor description. Most metals' empty p shells aren't projected on, so their neighbours' counts and shares take in part of that weight."]}, "run_times": {"this_property": ["Our DFT code, r²SCAN single point with density of states (22 atoms, 80 k-points, 810-point k-mesh for the density of states): 61 s on 16 vCPUs (AMD EPYC)."]}}